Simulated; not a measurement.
{"formula": "Ti4Nb3Al", "space_group": "P4/mmm", "property": "magnetic moments under pressure", "method": {"name": "r²SCAN, from cells of slightly less and more volume with the shape and atoms relaxed, at 0 K", "program": "dft", "known_error": "In our tests of r²SCAN on three strongly magnetic metals, the net moment's fall with pressure was within 12% of the measured one in two of them, but three times too small in YFe₂, and in 29 crystals whose d ln m/d ln V was 1 or more, another meta-GGA found no magnetic order in half, and typically differed by a factor of two in the rest."}, "notes": ["The remaining notes are on the crystal's structure and ground state.", "r²SCAN can give a metal moments that are too large, or that the real one lacks, and can choose the wrong order."], "structure": {"cell": {"a": 4.587, "c": 6.551}, "sites": [["Ti", "4i", 0, 0.5, 0.247], ["Nb", "1a", 0, 0, 0], ["Nb", "1b", 0, 0, 0.5], ["Nb", "1c", 0.5, 0.5, 0], ["Al", "1d", 0.5, 0.5, 0.5]], "relaxed_in": "r²SCAN", "starting_structure": "a calculated one from the Alexandria database"}, "values": {"log_moment_slope_with_log_volume": 4.26, "hydrostatic_bulk_modulus_GPa": 120}, "ground_state": {"method": "r²SCAN", "program": "dft", "energy_above_hull_meV_per_atom": 58, "magnetic_order": "antiferromagnetic"}, "notes_on_the_results": {"notes": ["With 2% less and more volume (steps of 0.02 in ln V), and the shape and atoms relaxed, in the same magnetic order, the pressure changes by +2.47 and −2.31 GPa, which is a bulk modulus of 120 GPa. Each 1% of volume changes a by 0.32% and c by 0.36%.", "The integral of the spin density's size, which is 0.56 μB per atom, changes by −8.95% when squeezed and by +8.08% when stretched, so d ln m/d ln V is 4.26."]}, "run_times": {"this_property": ["r²SCAN relaxation in a fixed cell, 5 runs (8 atoms, 640 k-points, spin-polarised): from 20 s (1 step) to 42 s (3 steps) on 16 vCPUs (Intel Xeon), summing to 2.6 min."]}}